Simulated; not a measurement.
{"formula": "NaTl2AgF8", "space_group": "I-4m2", "property": "band gap", "method": {"name": "HSE06, without phonons or spin–orbit coupling, but for the values that name the coupling", "program": "dft", "known_error": "In our tests on 80 compounds of Cu or Ag, HSE06 missed the measured gap by 0.35 eV on average, and was usually too narrow."}, "notes": ["The change that spin–orbit coupling makes to the gap is from HSE06 made self-consistent with it.", "Coordinates of k are in the reciprocal axes of the conventional cell.", "The remaining notes are on the crystal's structure and ground state.", "r²SCAN puts Cu's and Ag's filled d levels too high, so such a compound's gap is typically 1 to 2 eV too narrow, and can close."], "structure": {"cell": {"a": 5.498, "c": 10.684}, "sites": [["Na", "2a", 0, 0, 0], ["Tl", "2b", 0, 0, 0.5], ["Tl", "2c", 0, 0.5, 0.25], ["Ag", "2d", 0, 0.5, 0.75], ["F", "16j", 0.2286, 0.2557, 0.3776]], "relaxed_in": "r²SCAN", "starting_structure": "a calculated one from the Alexandria database"}, "values": {"band_gap_eV": 1.05, "gap_type": "indirect", "valence_top_at": "zone-boundary point k = (0, 0, 1)", "conduction_bottom_at": "Γ", "least_direct_gap_eV": 1.08, "least_direct_gap_at": "Γ", "band_gap_with_spin_orbit_eV": 0.94, "gap_type_with_spin_orbit": "indirect, but nearly direct", "least_direct_gap_with_spin_orbit_eV": 0.96}, "ground_state": {"method": "r²SCAN", "program": "dft", "energy_above_hull_meV_per_atom": 17, "band_gap_eV": 0.0, "band_gap_with_spin_orbit_eV": 0.0, "magnetic_order": "none"}, "notes_on_the_results": {"notes": ["The structure was relaxed as a metal's, since r²SCAN leaves it no gap.", "The remaining notes are on the crystal's structure and ground state.", "Spin–orbit coupling takes the ground state's density of states at the Fermi level from 0.13 to 0.07 per eV per atom."]}, "run_times": {"this_property": ["HSE06 single point with band energies (12 atoms, 5×5×5 k-mesh, bands at 8 k-points): 47 s on 16 vCPUs (Intel Xeon).", "HSE06+SOC single point with band energies, 2 runs (12 atoms, 5×5×5 k-mesh): 3.4 min (bands at 2 k-points) and 5.3 min (bands at 3 k-points) on 32 vCPUs (Intel Xeon).", "Together these used 4.8 vCPU-hours."]}}